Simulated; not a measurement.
{"molecule": "BF3", "what": "The cross section and rate for the ionisation of boron trifluoride by electrons, with its polarisability, in the gas", "formula": "BF3", "about": "Each species is calculated as one molecule in vacuum, in its lowest form found. Molecules are chosen to fill series, and some have never been made.", "series": ["The ions of MF3, in the gas", "The ions of BF2X, in the gas", "The ions of BX3, in the gas", "The ions of BH₃₋ₙFₙ, in the gas", "The ions of BMe₃₋ₙFₙ, in the gas", "The ions of BFₙ, in the gas", "The ions of BF₃₋ₙClₙ, in the gas", "The ions of BF₃₋ₙBrₙ, in the gas", "The ions of BF₃₋ₙIₙ, in the gas", "The ions of BF₃₋ₙ(NH2)ₙ, in the gas", "The ions of BF₃₋ₙ(OH)ₙ, in the gas"], "method": {"structure": "The lowest form found of the neutral, a singlet, from starts that the learned potential OrbMol-v2 proposed. It was relaxed in ωB97X-D3(BJ), in PySCF.", "cross_section": "The binary-encounter-Bethe (BEB) model of Kim and Rudd (Phys. Rev. A 50, 3954), a formula with no fitted constant, on the binding and kinetic energies of Hartree–Fock orbitals from PySCF 2.15.1. Those are in def2-TZVP. The level with the largest share (100%) of the orbital that ωB97X-D3(BJ)'s ion lacks is moved to ωB97M-V's vertical ionisation energy, as is any that lies above that, and the others keep Hartree–Fock's energies, which are often too deep. The rates depend strongly on those levels, so they're rougher than the peak. It's the total over all the ions that a collision gives, but leaves out excitation followed by autoionisation. Orbitals of like energies are listed together.", "on_G₀W₀'s_levels": "The same sum, on ωB97X-D3(BJ)'s orbitals in that basis, with their binding energies from PySCF's G₀W₀ (density-fitted, by analytic continuation), and with no level moved. Each estimates a band of the photoelectron spectrum, without spin–orbit coupling, though beyond about 20 eV a real band often breaks up into satellites. Levels that DFT puts deeper than 40 eV only keep DFT's energies, and are marked so. A level's make-up is Löwdin's, in the free atoms' orbitals.", "dipole_and_polarisability": "ωB97M-V without its VV10 term, in PySCF, with all electrons in x2c-TZVPPall and diffuse functions. The polarisability is the electronic part alone, from the dipole in small static fields."}, "checks_against_measurements": ["On 13 measured peak cross sections of main-group molecules (etchants, CO2 and halides of Si, Ga, Ge and Sn), BEB on Hartree–Fock's levels is off by a mean of 1.54 Å² (20.6%), and it misses the limits that were set beforehand (20% in values, 50% in their differences, and 85% of those with the right sign). Its mean signed error is -9.8%, and its largest is 3.71 Å². Its differences between related molecules are 38% off, and 10 of the 11 that are clearly not zero have the right sign. On those 13, BEB on G₀W₀'s levels is off by 22.7%, and misses the limits too. On 7 more (alcohols, oxides of nitrogen and C2H2), which are too few to judge, the two are off by 12.5% and 20.6%, or 16.1% and 19.5% with a rough value for SiMe4.", "The rates, and the cross sections away from the peak, aren't checked.", "On 240 measured photoelectron bands up to 20 eV, of 50 small closed-shell molecules with no metal (matched in order), G₀W₀ is off by a mean of 0.24 eV (1.6%) and at most 1.0 eV, which passes the limit of 3% that was set beforehand. On 58 measured first bands of closed shells, many with heavy atoms, G₀W₀ is off by a mean of 0.15 eV (1.3%) and at most 0.5 eV, which passes the limit of 3% that was set beforehand. Radicals' aren't checked.", "On 16 measured polarisabilities (of hydrides, halides, three metallocenes and OsO4), ωB97M-V is off by a mean of 0.31 Å³ (3.6%), which passes the limit of 6% that was set beforehand, as do its trends. Its mean signed error is -2.2%, and its largest is 0.93 Å³. Its differences between related molecules are 11% off, and 23 of the 23 that are clearly not zero have the right sign."], "doubts": ["Some of these results are doubtful; see the notes after them."], "vertical_ionisation_energy_eV": {"ωB97M-V": 15.53, "PBE0-D3(BJ)": 15.25, "r²SCAN-D4": 14.77, "B2GP-PLYP-D3(BJ)": 15.74, "CCSD(T)": 16.08}, "Hartree–Fock_orbitals_[binding_eV,kinetic_eV,electrons]": [[18.1, 92.8, 2, "moved to the ionisation energy"], [18.9, 86.6, 8], [20.7, 72.3, 2], [22.1, 78.2, 4], [23.3, 82.0, 2], [44.7, 105.1, 4], [45.8, 99.0, 2], [211.8, 296.7, 2], [716.7, 1013.3, 6]], "BEB_cross_section_Å²": {"20 eV": 0.177, "30 eV": 1.36, "50 eV": 2.92, "70 eV": 3.67, "100 eV": 4.1, "200 eV": 3.93, "500 eV": 2.69, "1000 eV": 1.74}, "its_peak": {"eV": 126, "Å²": 4.17}, "BEB_rate_coefficient_for_Maxwellian_electrons_m³_per_s": {"kT = 2 eV": {"value": 3.1e-18, "with_the_methods'_highest_and_lowest_ionisation_energies": [2.6e-18, 4.2e-18]}, "kT = 3 eV": {"value": 7.6e-17, "with_the_methods'_highest_and_lowest_ionisation_energies": [7e-17, 8.9e-17]}, "kT = 5 eV": {"value": 1.2e-15, "with_the_methods'_highest_and_lowest_ionisation_energies": [1.2e-15, 1.3e-15]}, "kT = 10 eV": {"value": 1.3e-14, "with_the_methods'_highest_and_lowest_ionisation_energies": [1.3e-14, 1.3e-14]}}, "on_G₀W₀'s_levels": {"G₀W₀_levels_[binding_eV,kinetic_eV,electrons,make-up]": [[16.0, 94.8, 2, "100% F 2p"], [16.8, 87.5, 4, "100% F 2p"], [17.2, 88.0, 4, "98% F 2p"], [18.9, 69.5, 2, "79% F 2p"], [20.1, 79.5, 4, "87% F 2p"], [21.3, 84.1, 2, "80% F 2p"], [38.9, 106.0, 4, "83% F 2s"], [40.0, 98.7, 2, "78% F 2s"], [190.9, 296.2, 2, "99% B 1s", "DFT's"], [674.9, 1012.8, 6, "100% F 1s", "DFT's"]], "BEB_cross_section_Å²": {"20 eV": 0.346, "30 eV": 1.8, "50 eV": 3.52, "70 eV": 4.31, "100 eV": 4.72, "200 eV": 4.45, "500 eV": 3.01, "1000 eV": 1.93}, "its_peak": {"eV": 120, "Å²": 4.78}, "BEB_rate_coefficient_for_Maxwellian_electrons_m³_per_s": {"kT = 2 eV": 5.2e-18, "kT = 3 eV": 1.2e-16, "kT = 5 eV": 1.8e-15, "kT = 10 eV": 1.7e-14}, "agreement": "Its first level, at 16.04 eV, is 3% above ωB97M-V's vertical ionisation energy. Its peak is 14% above that on Hartree–Fock's levels, and its rate at kT = 3 eV is 58% above theirs."}, "in_ωB97M-V": {"dipole_moment_D": 0.0, "mean_polarisability_Å³": 2.41}, "atoms_in_ωB97X-D3(BJ)_Å": "B 0.000 0.000 0.000; F -0.404 -1.181 -0.423; F -0.481 1.097 -0.550; F 0.885 0.085 0.973", "notes_on_the_results": {"doubts": ["ωB97M-V is 0.55 eV from CCSD(T) for the vertical ionisation energy, so the main value is unsure."]}, "run_times": ["ωB97X-D3(BJ) relaxations of a neutral species, with its vibrations, and its single points in four functionals and with spin–orbit coupling, and its ions at that structure, its Hartree–Fock orbitals and its dipole in small fields, in PySCF (4 atoms): 73 s on 4 vCPUs (AMD EPYC).", "ωB97X-D3(BJ) single points of a neutral and its cation, with the neutral's Hartree–Fock orbitals and G0W0 levels, in PySCF (4 atoms): 15 s on 4 vCPUs (AMD EPYC)."]}